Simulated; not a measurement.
{"formula": "BaMgIrGa2", "space_group": "P4/mmm", "property": "Bader charges", "method": {"name": "r²SCAN, with Bader's analysis of the density", "program": "our DFT code", "known_error": "In our tests on over 100 crystals, our DFT code's and VASP's mean charges of an element differed by 0.01 e in the median, and by about 0.3 e at most, in perchlorates, where our DFT code's match a calculation with all the electrons."}, "notes": ["A Bader charge is not an oxidation state: in a salt it's usually smaller, and in an alloy it also counts how the atoms share the space.", "Our own script averages the atoms' charges, and gives any maximum of the density on a bond between two like atoms of a non-metal or metalloid to those atoms.", "Electrons between the atoms, as in an electride, count as an atom's unless the density has a maximum there.", "The values leave out spin–orbit coupling."], "caution": "The crystal's structure or ground state is in some doubt; see the notes after the results.", "values": {"mean_charges_e": {"Ba": 1.02, "Mg": 1.38, "Ir": -2.41, "Ga": 0.01}, "mean_basin_volumes_Å3": {"Ba": 29.5, "Mg": 9.0, "Ir": 35.3, "Ga": 22.3}}, "structure": {"cell": {"a": 4.85, "c": 5.033}, "sites": [["Ba", "1a", 0, 0, 0], ["Mg", "1c", 0.5, 0.5, 0], ["Ir", "1d", 0.5, 0.5, 0.5], ["Ga", "2e", 0, 0.5, 0.5]], "relaxed_in": "r²SCAN", "starting_structure": "a calculated one from the Open Quantum Materials Database"}, "ground_state": {"method": "r²SCAN", "program": "our DFT code", "energy_above_hull_meV_per_atom": 1, "magnetic_order": "ferromagnetic"}, "notes_on_the_results": {"notes": ["The remaining notes are on the crystal's structure and ground state.", "DFT often gives a metal weak moments that the real one lacks, so this one's may not be real.", "The moments vanish in a run with spin–orbit coupling, so the magnetic order that is given may exist only without it."]}, "run_times": {"this_property": ["Our DFT code, r²SCAN single point with Bader charges (5 atoms, 686 k-points, spin-polarised): 52 s on 4 vCPUs (AMD EPYC)."]}}